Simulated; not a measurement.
{"formula": "Sr2MgUO6", "space_group": "P2_1/c", "property": "point defect", "of": {"defect": "Pm on Sr's site"}, "method": {"name": "r²SCAN supercell at one k-point, searched from several starting structures in PBEsol, corrected for its size, and set against HSE06's band edges, with the 4f electrons of Pm held in the core, as many as Pm³⁺ has", "program": "VASP 6.6.1, with our DFT code for the band edges and the permittivity, and pydefect 0.10.1 for the correction", "known_error": "This sort of defect wasn't checked systematically, but donors' levels deeper than 0.1 eV were 0.4 eV from measured ones on average, and anion vacancies' 0.6 eV; any level at which the 4f shell of Pm gains or loses an electron is missing, and so is any charge that needs one; formation energies were 0.5 eV off for Schottky and Frenkel pairs, nearly all in halides, and a like calculation of neutral oxygen vacancies was 0.8 eV off."}, "notes": ["Charges from +1 to −1 were calculated, in a supercell of 80 atoms whose images lie 11.6 Å apart. There, at one mean-value k-point, away from Γ, VASP relaxed ten defect structures with PBEsol, and then, with r²SCAN, the best at each charge that the defect held. A relaxation stops, often at its first step in the second functional, once it is predicted to gain under 4 meV more in the first or 8 meV in the second, and that gain is counted. One that runs out of steps may have up to 50 meV left. The size correction (after Kumagai and Oba) uses a static permittivity of 13.3 to 14.7 by axis.", "The band edges are HSE06's, by our DFT code, 4.0 eV apart. Aligned by the mean electrostatic potential, HSE06's valence-band top lies 0.78 eV below r²SCAN's, and its conduction-band bottom 0.87 eV above r²SCAN's, whose gap is 2.38 eV with the supercell's settings. These values leave out spin–orbit coupling, which narrows the ground state's gap by 0.29 eV. Unless it is said below, a deep level stays put while those edges move, so its depth changes by that edge's shift.", "Only the nearest neighbours are listed, so longer bonds may be left out.", "The remaining notes are on the crystal's structure and ground state.", "Where empty 5f levels set the gap, that in r²SCAN can be far narrower than a hybrid functional's, and we haven't tested it against measurement.", "With spin–orbit coupling a gap in r²SCAN is usually too narrow, so it needn't be nearer the real one than the gap without."], "caution": "Some of these results are doubtful; see the notes after them.", "values": {"stable_charges": null, "transition_levels": null, "formation_energy_with_fermi_level_at_valence_band_top_eV": null, "formation_energy_with_fermi_level_in_mid_gap_eV": null}, "structure": {"cell": {"a": 5.789, "b": 5.823, "c": 10.009, "beta": 125.16}, "sites": [["Sr", "4e", 0.2412, 0.0332, 0.7487], ["Mg", "2a", 0, 0, 0], ["U", "2d", 0.5, 0, 0.5], ["O", "4e", 0.1779, 0.2122, 0.462], ["O", "4e", 0.2468, 0.7167, 0.4592], ["O", "4e", 0.3268, 0.0186, 0.2518]], "relaxed_in": "r²SCAN", "starting_structure": "a calculated one from the Materials Project"}, "ground_state": {"method": "r²SCAN", "program": "our DFT code", "energy_above_hull_meV_per_atom": 9, "magnetic_order": "none"}, "notes_on_the_results": {"notes": ["The defect's levels aren't settled, since at a charge of 0 and −1 a run didn't finish or didn't settle.", "The study goes on without counting those runs of the defect, so none of the numbers below is settled. That leaves no calculated state at a charge of −1, though one there may be stable. It may lie far lower, so any formation energy below may be far too high, and any charge beyond those that were calculated is a guess. As the Fermi level rises through the gap, the defect's charge goes from +1 to 0. (+1/0) lies 2.93 eV above the valence-band top and 1.11 eV below the conduction-band bottom. A missing state could only deepen the donor level.", "At a charge of +1, it has 8 O at 2.38 to 2.85 Å, where Sr had 8 O at 2.52 to 2.91 Å. At a charge of 0, with one unpaired electron and 84% of the atoms' spin on three U, it has 8 O at 2.39 to 2.86 Å, where Sr had 8 O at 2.52 to 2.91 Å.", "Formation energy, not settled: −0.34 eV with the Fermi level in mid-gap (−2.36 eV at the valence-band top and 0.57 eV at the conduction-band bottom), under the conditions of growth that favour the defect most, with chemical potentials, counted from the elements at 0 K, of −5.37 eV for Pm and −3.65 eV for Sr, in equilibrium with solid Sr₂UO₅ from the Materials Project, solid Pm₆UO₁₂ (structure by analogy), solid Sr₃UO₆ from the Materials Project and solid Sr₅U₅O₁₈ from the Materials Project. Where the energy is below zero, the defect would form until it had moved the Fermi level. These energies put the crystal 9 meV per atom above its competing phases of other formulas, which is within the functional's error, so it is taken as level with them, which narrows the chemical potentials' range or fixes them.", "At a charge of 0 the defect can capture a hole from the valence-band top, which frees 2.93 eV. Its luminescence isn't settled, since its levels aren't, so these numbers are only for information. The atoms then move, by 1.1 amu^½ Å in mass-weighted distance, and give 0.50 eV to phonons, so the emission peaks at 2.43 eV. Of that relaxation, 0.32 eV is the correction for the cell's size, mostly for the ions' polarisation beyond it. The motion and its forces are only those within the cell. By the forces that set off that motion, the phonons' mean energy is 77 meV, and so the Huang–Rhys factor is 6.6. That makes the band 0.46 eV wide at half its height in the cold, and 0.49 eV at 300 K. The two states' parabolas cross 2.9 eV up, which is the classical barrier to capture without light. Any error in HSE06's gap passes into these energies.", "At a charge of 0 at least one starting structure didn't settle, or rearranged the whole cell, and is left out. The 4f electrons of Pm are held in the core, so any band edge, level or trapping that they would bring is left out. Much of the conduction-band bottom lies on U, whose 5f levels r²SCAN misplaces, so the defect's levels are less sure than usual. At a charge of −1 the extra electrons spread widely from each of the search's usual starting structures that settled in PBEsol, whose conduction band lies too low. A DX centre isn't ruled out."]}, "run_times": {"this_property": ["Our DFT code, r²SCAN single point (20 atoms, 36 k-points): 13 s on 4 vCPUs (AMD EPYC).", "Our DFT code, HSE06 single point with band energies (20 atoms, 36 k-points, bands at 5 k-points): 2.4 min on 16 vCPUs (AMD EPYC).", "Our DFT code, r²SCAN single point with band energies (20 atoms, 64 k-points, bands at 4 k-points): 20 s on 4 vCPUs (Intel Xeon 6975P-C).", "Our DFT code, r²SCAN DFPT Γ-point phonons, permittivity and Born charges with their ground state (20 atoms, 60 k-points, 96-point k-mesh for the field's response in a reduced basis): 82 min on 4 vCPUs (Intel Xeon Platinum 8259CL).", "pydefect, finite-size charge corrections, 11 runs: 2 to 3 s each on 4 vCPUs, summing to 27 s.", "Its runs, timed or not, include those on the perfect crystal, and any on an element, but not those behind its hull of competing phases."]}}